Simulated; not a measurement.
{"formula": "Th4Si2AsSe", "space_group": "I4/mmm", "property": "electric field gradients and quadrupole couplings", "method": {"name": "r²SCAN+rVV10", "program": "dft", "known_error": "In our tests on 74 crystals, 83 quadrupole couplings of various elements lay typically 10% from the measured ones, and within 25% four times in five, though small ones can be far off."}, "notes": ["The gradients are for atoms at rest. Vzz is the tensor's principal value of largest size. A coupling is the size of eQVzz/h, for the isotope's tabulated quadrupole moment Q (Stone, IAEA, INDC(NDS)-0833, 2021). A site's number counts its element's sites in the structure's order.", "Spin–orbit coupling is left out, which can move the gradients at and beside Th. In our tests it moved some heavy elements' by next to nothing, and Bi's in Bi₂Se₃ by over half.", "We haven't compared a gradient at Th1 and Th2 with measurement, so the known error doesn't cover it."], "values": {"sites": {"Th1": {"Vzz_1e21_V_per_m2": 20.2, "asymmetry": 0.68, "isotope": "229Th", "quadrupole_coupling_size_MHz": 1517, "highest_NQR_line_MHz": 423}, "Th2": {"Vzz_1e21_V_per_m2": 16.3, "asymmetry": 0.0, "isotope": "229Th", "quadrupole_coupling_size_MHz": 1226, "highest_NQR_line_MHz": 368}, "Si": {"Vzz_1e21_V_per_m2": 0.18, "asymmetry": 0.0}, "As": {"Vzz_1e21_V_per_m2": -2.81, "asymmetry": 0.0, "Vzz_axis": "along c (towards a neighbouring Th)", "isotope": "75As", "quadrupole_coupling_size_MHz": 21.1, "highest_NQR_line_MHz": 10.6}, "Se": {"Vzz_1e21_V_per_m2": -0.77, "asymmetry": 0.0}}}, "structure": {"cell": {"a": 6.002, "c": 11.989}, "sites": [["Th", "4c", 0, 0.5, 0], ["Th", "4e", 0, 0, 0.2468], ["Si", "4d", 0, 0.5, 0.25], ["As", "2a", 0, 0, 0], ["Se", "2b", 0, 0, 0.5]], "relaxed_in": "r²SCAN+rVV10", "starting_structure": "a calculated one from the Alexandria database"}, "ground_state": {"method": "r²SCAN+rVV10", "program": "dft", "energy_above_hull_meV_per_atom": 7, "magnetic_order": "none"}, "notes_on_the_results": {"notes": ["By Löwdin's projections, As's p orbital along the axis of Vzz holds 1.28 electrons, and the two across it 1.27 each on average. These counts move charge from anions to cations, so they compare only between sites with like neighbours, and to about 0.03 electron. In our tests an imbalance of under 0.2 electron followed the gradient poorly.", "At Th1, Th2, Si and Se, a coarser mesh of k-points may change the gradient by up to a quarter, or by 0.04 × 10²¹ V/m² where it is small."]}, "run_times": {"this_property": ["r²SCAN+rVV10 single point with electric field gradients, 2 runs (8 atoms): 11 s (864 k-points) and 16 s (2,025 k-points) on 16 vCPUs (Intel Xeon).", "r²SCAN+rVV10 single point (8 atoms, 432 k-points): 39 s on 4 vCPUs (Intel Xeon).", "Together these used 9.8 vCPU-minutes."]}}